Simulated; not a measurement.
{"formula": "HfZr5C6", "space_group": "C2/m", "property": "band gap", "method": {"name": "HSE06, without phonons or spin–orbit coupling", "program": "dft", "known_error": "In our tests HSE06 closed several narrow gaps, of up to 0.3 eV, and an optical one of 0.75 eV. A zero can also be false where the real crystal has a lower symmetry."}, "values": {"band_gap_eV": 0.0}, "structure": {"cell": {"a": 5.756, "b": 9.968, "c": 5.757, "beta": 109.49}, "sites": [["Hf", "2a", 0, 0, 0], ["Zr", "2d", 0, 0.5, 0.5], ["Zr", "4g", 0, 0.3334, 0], ["Zr", "4h", 0, 0.1668, 0.5], ["C", "4i", 0.2484, 0, 0.7513], ["C", "8j", 0.2486, 0.1657, 0.2487]], "relaxed_in": "r²SCAN", "starting_structure": "a calculated one from the Alexandria database"}, "ground_state": {"method": "r²SCAN", "program": "dft", "energy_above_hull_meV_per_atom": 2, "band_gap_eV": 0.0, "band_gap_with_spin_orbit_eV": 0.0, "magnetic_order": "none"}, "run_times": {"this_property": ["HSE06 single point with band energies (12 atoms, 96 k-points, bands at 7 k-points): 2.1 min on 16 vCPUs (AMD EPYC)."]}}